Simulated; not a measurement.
{"formula": "Hf2InC", "space_group": "R3m", "property": "relaxed structure and formation energy", "method": {"name": "r²SCAN", "program": "dft", "known_error": "On alloys and other crystals with few anions or none in our tests, it missed measured formation enthalpies by 0.05 eV per atom and volumes by 1.5% on average. Its competing phases and elements may have used any of our builds. Put on one zero, their energies agreed within 0.13 meV per atom in nine of ten, but about one magnetic run in fifty ended in another state."}, "notes": ["A learned potential took the relaxation's first steps, and DFT finished it. No distortion of lower symmetry was looked for, except any that an order of spins or orbitals brings, so the crystal may be unstable against one.", "The values with spin–orbit coupling rest on a further run, with no atom moved. All the others leave it out.", "The hull is built from a list of measured and predicted phases of these elements, in the same method. Most of those were relaxed by a learned potential and then loosely by DFT, which in a few left the potential's cell as it was.", "In our tests the cohesive energies of 22 transition metals missed by 0.4 eV per atom on average, and a compound carries its elements' errors in proportion.", "The states at the Fermi level are averaged over about 0.1 eV.", "A label such as Hf1 counts that element's sites, in the structure's order."], "structure": {"cell": {"a": 3.306, "c": 22.325}, "sites": [["Hf", "3a", 0, 0, 0], ["Hf", "3a", 0, 0, 0.2238], ["In", "3a", 0, 0, 0.4455], ["C", "3a", 0, 0, 0.6133]], "relaxed_in": "r²SCAN", "before_relaxation": {"source": "a calculated one from the Alexandria database", "space_group": "R3m", "cell": {"a": 3.317, "c": 22.506}, "sites": [["Hf", "3a", 0, 0, 0], ["Hf", "3a", 0, 0, 0.2248], ["In", "3a", 0, 0, 0.4459], ["C", "3a", 0, 0, 0.6136]]}}, "values": {"formation_energy_eV_per_atom": -0.79, "energy_above_hull_meV_per_atom": 29, "cohesive_energy_eV_per_atom": 6.47, "band_gap_eV": 0.0, "states_at_fermi_level_per_eV_per_atom": 0.21, "unenhanced_sommerfeld_coefficient_mJ_per_K2_per_mol_of_atoms": 0.5, "density_g_per_cm3": 11.41, "volume_Å3_per_atom": 17.61, "magnetic_order": "none", "formation_energy_with_spin_orbit_eV_per_atom": -0.793, "band_gap_with_spin_orbit_eV": 0.0, "states_at_fermi_level_with_spin_orbit_per_eV_per_atom": 0.22, "dimensions_of_bonding": 3, "is_polar": true, "nearest_neighbours_Å": {"Hf–C": 2.25, "Hf–In": 3.14}, "neighbours": {"Hf1": "3 C at 2.25 Å, 9 Hf (3 at 3.10 and 6 at 3.31 Å) and 3 In at 3.15 Å", "Hf2": "3 C at 2.28 Å, 9 Hf (3 at 3.10 and 6 at 3.31 Å) and 3 In at 3.14 Å", "In": "6 Hf (3 at 3.14 and 3 at 3.15 Å) and 6 In at 3.31 Å", "C": "6 Hf (3 at 2.25 and 3 at 2.28 Å) [CHf₆ octahedron, angles 86 to 95°]"}, "lowest_mixture_of_other_formulas": [{"formula": "Hf5In2C3", "space_group": "R-3m", "share_of_atoms": 0.833, "formation_energy_eV_per_atom": -0.889, "structure_is_by_analogy": true}, {"formula": "HfIn", "space_group": "P4/mmm", "share_of_atoms": 0.167, "formation_energy_eV_per_atom": -0.257, "structure_is_by_analogy": true}], "energy_above_that_mixture_meV_per_atom": -7}, "measured": ["Measured on Hf2InC (211 MAX phase, P63/mmc): Sommerfeld coefficient 0.85 mJ/(K²·mol of atoms) (low-temperature heat capacity).", "Measured on Hf2InC (211 MAX phase, P63/mmc): band gap 0 eV (a metal, no gap).", "Measured on Hf2InC (P63/mmc): density 11.57 g/cm³ (theoretical density from lattice parameters)."], "notes_on_the_results": {"notes": ["Through its 3 C, each Hf shares edges with 3 Hf, and corners with 9 Hf (Hf–C–Hf 93 to 179°). That count leaves out In.", "The formation energy is relative to hcp Hf, tetragonal In and graphite.", "The crystal lies 29 meV per atom above another structure of this formula, one from the Materials Project in space group P6_3/mmc. That structure has a formation energy of −0.819 eV per atom and 17.6 Å³ per atom, and is listed with 8 atoms in its primitive cell. On its own mesh of k-points, that structure's gap is zero in r²SCAN. The Materials Project or the COD lists a sample in that space group.", "No lower state came from starting with parallel spins."]}, "run_times": {"relaxation_and_ground_state": ["The learned potential PET-MAD, first guess at the structure, which DFT may not use (4 atoms): 12 s on 4 vCPUs (AMD EPYC).", "r²SCAN single point, 4 runs (4 atoms): from 9 s (121 k-points, spin-polarised) to 20 s (578 k-points, spin-polarised, light settings) on 4 vCPUs (Intel Xeon), summing to 55 s.", "r²SCAN relaxation (4 atoms, 675 k-points, 5 steps): 21 s on 4 vCPUs (Intel Xeon).", "r²SCAN relaxation (4 atoms, 3,200 k-points, 4 steps): 14 s on 16 vCPUs (Intel Xeon).", "r²SCAN single point with band energies (4 atoms, 722 k-points, bands at 319 k-points): 36 s on 4 vCPUs (Intel Xeon).", "r²SCAN single point with density of states (4 atoms, 2,700 k-points): 44 s on 4 vCPUs (Intel Xeon).", "r²SCAN+SOC single point with density of states (4 atoms, 2,700 k-points): 29 s on 16 vCPUs (Intel Xeon).", "Together these used 23 vCPU-minutes."]}}